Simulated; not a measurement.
{"formula": "YPd2Zn", "space_group": "Pmmn", "property": "plasma frequency and Fermi velocity", "method": {"name": "r²SCAN", "program": "The DFT code and BoltzTraP2 26.3.1", "known_error": "In our tests on 28 metals, its plasma frequencies missed the measured ones by 13% in the median and were mostly too high, most of all in the magnets Fe and FeSn, at 1.7 and 2.6 times the measured."}, "notes": ["BoltzTraP2 interpolated the bands from 250 irreducible k-points. The sums over the Fermi surface are at 300 K, without spin–orbit coupling. The plasma frequency is Drude's, unscreened. All electrons are taken to have one mean free path λ, which isn't calculated. Correlations that make electrons heavier are left out."], "caution": "The crystal's structure or ground state is in some doubt; see the notes after the results.", "structure": {"origin_choice": 2, "cell": {"a": 4.558, "b": 5.933, "c": 5.302}, "sites": [["Y", "2a", 0.25, 0.25, 0.1525], ["Pd", "4e", 0.25, 0.0148, 0.667], ["Zn", "2b", 0.25, 0.75, 0.2715]], "relaxed_in": "r²SCAN", "starting_structure": "a calculated one from the Alexandria database"}, "values": {"plasma_frequency_eV": 5.16, "rms_fermi_velocity_1e5_m_per_s": 7.12, "resistivity_times_mean_free_path_1e-16_ohm_m2": 13.6, "lowest_plasma_frequency_eV": 4.13, "highest_plasma_frequency_eV": 6.12, "resistivity_times_mean_free_path_along_best_axis_1e-16_ohm_m2": 10.4, "resistivity_times_mean_free_path_along_worst_axis_1e-16_ohm_m2": 18.3}, "ground_state": {"method": "r²SCAN", "program": "dft", "energy_above_hull_meV_per_atom": 55, "magnetic_order": "none"}, "notes_on_the_results": {"notes": ["The plasma frequency is 6.12 eV along a, 5.04 along b and 4.13 along c, with a root mean square of 5.16. On their own k-mesh, these sums have 0.36 states per eV and atom at the Fermi level.", "The resistivity times λ is 10.4 × 10⁻¹⁶ Ω m² along a, 14.4 along b and 18.3 along c, with a harmonic mean of 13.6.", "The remaining notes are on the crystal's structure and ground state.", "The crystal lies 55 meV per atom above another structure of this formula, one built by analogy with a form of LuPd₂Zn, in space group P6_3/mmc."]}, "run_times": {"this_property": ["r²SCAN single point with band energies (8 atoms, 300 k-points, bands at 100 k-points): 14 s on 4 vCPUs (Intel Xeon).", "r²SCAN single point with band energies, 2 runs (8 atoms, 300 k-points): 6 s (bands at 250 k-points) and 19 s (bands at 320 k-points) on 16 vCPUs.", "BoltzTraP2, band interpolation and Boltzmann transport, 2 runs (8 atoms, 5 bands): 4 s (100 irreducible k-points) and 5 s (250 irreducible k-points) on 4 vCPUs (AMD EPYC).", "Together these used 8.2 vCPU-minutes."]}}